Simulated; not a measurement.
{"formula": "ErAl2", "space_group": "Fd-3m", "property": "Bader charges", "method": {"name": "r²SCAN, with Bader's analysis of the density", "program": "our DFT code", "known_error": "In our tests on ten compounds of lanthanides with 4f in the core, our DFT code's charge on the lanthanide was 0.03 to 0.08 e higher than VASP's, and no other element's differed by more."}, "notes": ["A Bader charge is not an oxidation state: in a salt it's usually smaller, and in an alloy it also counts how the atoms share the space.", "Our own script averages the atoms' charges, and gives any maximum of the density on a bond between two like atoms of a non-metal or metalloid to those atoms.", "Electrons between the atoms, as in an electride, count as an atom's unless the density has a maximum there.", "The remaining notes are on the crystal's structure and ground state.", "Er is calculated as trivalent, with its 4f electrons held in the core, so their moment and levels are left out. Its PAW file is pslibrary's, regenerated with an added f projector that was set by agreement with VASP."], "caution": "The crystal's structure or ground state is in some doubt; see the notes after the results.", "structure": {"origin_choice": 2, "cell": {"a": 7.78}, "sites": [["Er", "8a", 0.125, 0.125, 0.125], ["Al", "16d", 0.5, 0.5, 0.5]], "relaxed_in": "r²SCAN", "starting_structure": "a calculated one from the Materials Project"}, "values": {"mean_charges_e": {"Er": 1.27, "Al": -0.64}, "mean_basin_volumes_Å3": {"Er": 17.6, "Al": 20.6}}, "ground_state": {"method": "r²SCAN", "program": "our DFT code", "energy_above_hull_meV_per_atom": 0, "magnetic_order_without_4f_moments": "none"}, "notes_on_the_results": {"notes": ["The remaining notes are on the crystal's structure and ground state.", "Learned potentials relaxed some other structures of this formula and put them higher, and DFT didn't calculate them, so one may still be lower."]}, "run_times": {"this_property": ["Our DFT code, r²SCAN single point with Bader charges (6 atoms, 9×9×9 k-mesh): 10 s on 4 vCPUs (AMD EPYC)."]}}